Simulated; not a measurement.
{"formula": "Ti6C2N", "space_group": "P4_2/mnm", "property": "optical response and colour of a metal", "method": {"name": "r²SCAN", "program": "dft", "known_error": "In our tests on 21 metals, its reflectance near 633 nm missed the measured one by 4 percentage points in the median, but by 19 to 28 in copper, TiN and AuAl₂, and in an earlier test by 38 in VN."}, "notes": ["The spectrum is that of independent particles, without local fields or spin–orbit coupling. The free electrons' damping isn't calculated, but taken as 0.1 eV. The transitions between bands are smeared by 0.1 eV, and their lifetimes, which would smooth peaks and dips, are left out.", "A reflectance is a flat surface's at normal incidence, and the colour is that of its mirror reflection in daylight. They and ε are means over polarisations. The film is free-standing and has that mean ε, and the sunlight is AM1.5G. The sphere is far smaller than the wavelength, and a value for a range is a mean over photon energy.", "The lowest plasmon is taken as the first energy at which ε₁ rises through zero with an ε₂ under 2, or under 5 if that zero is sharp. The strongest peak of energy loss can lie far higher. Over 8 eV ε₁ often grazes zero, so the plasmon can be many eV wide, and another zero could have counted. Its energy hasn't been tested against measurement."], "structure": {"cell": {"a": 4.986, "c": 9.289}, "sites": [["Ti", "4f", 0.297, 0.297, 0], ["Ti", "8j", 0.2985, 0.2985, 0.3361], ["C", "4e", 0, 0, 0.3322], ["N", "2a", 0, 0, 0]], "relaxed_in": "r²SCAN", "starting_structure": "a calculated one from the Alexandria database"}, "values": {"unscreened_plasma_energy_of_free_electrons_eV": 3.75, "least_unscreened_plasma_energy_over_polarisations_eV": 3.53, "polarisation_of_plasmon_and_onset": "along c", "lowest_plasmon_eV": 15.12, "interband_onset_eV": null, "reflectance_percent": {"450 nm": 45, "550 nm": 45, "633 nm": 44, "650 nm": 44}, "permittivity_at_633_nm": {"ε1": 5.0, "ε2": 15}, "interband_ε2": {"0.5 eV": 16, "0.75 eV": 22, "1 eV": 22, "1.25 eV": 21, "1.5 eV": 17, "2 eV": 14, "3 eV": 14, "5 eV": 7.4}, "colour_CIELAB": {"L*": 72, "a*": -1, "b*": -1, "C*": 1}, "sunlight_absorbed_by_an_opaque_piece_percent": 51, "daylight_through_a_10_nm_film_percent": 29, "width_of_hyperbolic_range_eV": 0.0, "absorption_of_a_small_sphere_in_water_um2_per_um3": {"400 to 700 nm": 14, "700 to 1350 nm": 6.8}, "mean_interband_ε2_from_800_to_2500_nm": 21}, "ground_state": {"method": "r²SCAN", "program": "dft", "energy_above_hull_meV_per_atom": 4, "magnetic_order": "none"}, "notes_on_the_results": {"notes": ["The free electrons' plasma energy is 3.75 eV (3.5 across c and 4.2 along c). The plasmon is given for light polarised along c, where the crystal conducts best. That polarisation's ε₁ first rises through zero at 1.60 eV, but with an ε₂ of 12 that is too damped to count as a plasmon. The lowest zero that is sharp, or has little loss, is the plasmon at 15.12 eV.", "Up to 8 eV, the mean ε₂ of the transitions between bands has local peaks of 22 at 1.0 eV and 11 at 6.2 eV. For light polarised along c, the ε₂ of the transitions between bands is already over 1 at 0.3 eV, the lowest energy that is looked at, so no onset is given. A clear window, in which it stays under 1 just above the plasmon, is looked for only where the plasmon lies under 5 eV.", "At 633 nm, by axis, ε is 5.1 + 17i across c and 4.7 + 9.6i along c. Depending on the polarisation, it reflects 47% across c and 36% along c, a contrast of 12 points by the unrounded values.", "Between 0.5 and 5 eV, a small sphere of it in water absorbs with its most prominent peak at 4.68 eV, where its cross-section for each volume is 54 μm² per μm³ and ε is −0.61 + 7.4i for the polarisation that absorbs most. The sphere's plasmon needs ε₁ near −3.5 and a small ε₂.", "From 0.62 eV to 1.59 eV, ε₁ is negative for one polarisation and positive for another, and that is the widest of several such stretches. But to count as hyperbolic it has to be larger in size than ε₂ in both, and no such range is 0.05 eV wide. Within that stretch it comes nearest at 1.28 eV, where ε is 6.2 + 22i across c and −4.3 + 18i along c."]}, "run_times": {"this_property": ["r²SCAN single point with independent-particle optics (18 atoms, 294 k-points, 133 empty bands): 62 min on 4 vCPUs (AMD EPYC)."]}}